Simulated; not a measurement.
{"formula": "C19H14F3OP", "space_group": "P-1", "property": "band gap", "method": {"name": "HSE06, without phonons or spin–orbit coupling, but for the values that name the coupling", "program": "dft", "known_error": "In our tests on crystals of molecules or rare-gas atoms, HSE06's gap was 2 to 4.6 eV narrower than our G₀W₀'s and 3.8 narrower than one measured band gap, though 0.3 above one edge of absorption."}, "notes": ["Coordinates of k are in the reciprocal axes of the conventional cell."], "structure": {"cell": {"a": 8.334, "b": 9.708, "c": 10.829, "alpha": 64.66, "beta": 76.17, "gamma": 73.14}, "sites": [["C", "2i", 0.0012, 0.2415, 0.0718], ["C", "2i", 0.0594, 0.78, 0.6932], ["C", "2i", 0.0524, 0.315, 0.7076], ["C", "2i", 0.1067, 0.7931, 0.8036], ["C", "2i", 0.0915, 0.1531, 0.7667], ["C", "2i", 0.0922, 0.2624, 0.2913], ["C", "2i", 0.1693, 0.8086, 0.556], ["C", "2i", 0.152, 0.2853, 0.056], ["C", "2i", 0.1599, 0.3943, 0.5963], ["C", "2i", 0.1987, 0.2937, 0.1667], ["C", "2i", 0.2393, 0.0702, 0.7156], ["C", "2i", 0.3267, 0.8064, 0.9664], ["C", "2i", 0.3297, 0.9122, 0.021], ["C", "2i", 0.3059, 0.3119, 0.5442], ["C", "2i", 0.3696, 0.6464, 0.0451], ["C", "2i", 0.3466, 0.1498, 0.6038], ["C", "2i", 0.3739, 0.8584, 0.1526], ["C", "2i", 0.418, 0.5924, 0.1747], ["C", "2i", 0.4194, 0.6991, 0.2287], ["H", "2i", 0.0051, 0.0911, 0.8508], ["H", "2i", 0.0329, 0.7662, 0.0149], ["H", "2i", 0.0633, 0.6206, 0.2537], ["H", "2i", 0.1299, 0.2677, 0.3778], ["H", "2i", 0.1284, 0.5204, 0.5486], ["H", "2i", 0.2328, 0.3112, 0.9576], ["H", "2i", 0.2985, 0.0365, 0.961], ["H", "2i", 0.319, 0.3198, 0.16], ["H", "2i", 0.3656, 0.5641, 0.0033], ["H", "2i", 0.3739, 0.9416, 0.1949], ["H", "2i", 0.3886, 0.3725, 0.4563], ["H", "2i", 0.4563, 0.6582, 0.3301], ["H", "2i", 0.4552, 0.4676, 0.2321], ["H", "2i", 0.4594, 0.0857, 0.5622], ["P", "2i", 0.2962, 0.8604, 0.7902], ["O", "2i", 0.4494, 0.7929, 0.7139], ["F", "2i", 0.0857, 0.8225, 0.4577], ["F", "2i", 0.2283, 0.9398, 0.5083], ["F", "2i", 0.3049, 0.6895, 0.5619]], "relaxed_in": "r²SCAN+rVV10", "starting_structure": "a measured one from the Crystallography Open Database"}, "values": {"band_gap_eV": 4.95, "gap_type": "indirect", "valence_top_at": "zone-boundary point k = (0.5, 0, 0)", "conduction_bottom_at": "zone-boundary point k = (0.5, 0.5, 0)", "least_direct_gap_eV": 5.0, "least_direct_gap_at": "zone-boundary point k = (0.5, 0.5, 0)", "band_gap_with_spin_orbit_eV": 4.95}, "ground_state": {"method": "r²SCAN+rVV10", "program": "dft", "energy_above_hull_meV_per_atom": 221, "band_gap_eV": 4.18, "magnetic_order": "none"}, "notes_on_the_results": {"notes": ["Spin–orbit coupling doesn't change the gap in r²SCAN on this structure, and so is taken not to change HSE06's.", "The remaining notes are on the crystal's structure and ground state.", "Its volume ends 6% smaller than in the measured structure from which it began. The calculation leaves out thermal and zero-point expansion."]}, "run_times": {"this_property": ["HSE06 single point with band energies (76 atoms, 8 k-points, bands at 4 k-points): 46 s on 32 vCPUs (Intel Xeon).", "r²SCAN single point, 2 runs (76 atoms): 19 s (18 k-points) and 59 s (64 k-points) on 16 vCPUs (Intel Xeon).", "r²SCAN single point with band energies, 3 runs (76 atoms, 18 k-points): from 22 s (bands at 15 k-points) to 59 s (bands at 82 k-points) on 16 vCPUs (Intel Xeon), summing to 2.0 min.", "r²SCAN+SOC single point with band energies (76 atoms, 18 k-points, with a search for the band edges over many further k-points): 53 s on 16 vCPUs (Intel Xeon).", "Together these used 92 vCPU-minutes.", "Of these, the runs added for a study of the band edges with spin–orbit coupling (methods run: r²SCAN, r²SCAN+SOC) used 67 vCPU-minutes.", "A calculation may also rest on runs that weren't added for it."]}}